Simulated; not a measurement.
{"step": "Si–H + H₂O → Si–OH + H₂", "site": "a dangling bond on Si, backed by three Si", "place": "0.7 Å into the Si from interface 2, the lower (001) face of Si under HfO₂", "stack": "HfO₂ on Si(001)", "series": ["a molecule that takes the H off one passivated site (at H124, a dangling bond on Si, backed by three Si) in a stack of HfO₂ on Si(001), by the molecule", "water at one passivated site (at H124, a dangling bond on Si, backed by three Si) in a stack of HfO₂ on Si(001), by the passivant", "the step X–H + H₂O → X–OH + H₂ (X is the site's own atom), at the dangling bonds in a stack of HfO₂ on Si(001)"], "model": "The clean cell has 237 atoms and is 10.9 × 10.9 Å in the plane. It repeats 17 Å of Si and 14 Å of amorphous HfO₂, with no vacuum. The cell is a periodic stack of 17 Å of Si(001), at its own r²SCAN lattice in the plane, and 14 Å of amorphous HfO₂, of about 10.0 g/cm³. The channel's two faces have 24 Si–O and 4 Si–H bonds, and 2 Si–Si between their own atoms. The film has just enough oxygen to close every shell. The learned potentials NEP89 and PET-MAD melted the film and cooled it over about 160 ps, with restraints that kept the faces' chosen bonds, the layers and a small dipole, and kept it from crystallising. It was chosen from several such quenches for a clean gap and a weak field in the channel, in r²SCAN. r²SCAN made and undid 24 defects in it, to let it settle, and relaxed its atoms and its period. A real interface has many local structures, and this is only one model.", "method": "Plane-wave PAW DFT in our DFT code, with waves that fade out about a cutoff of 510 eV and end at 561, the one k-point (¼, ¼, ¼) and 0.01 eV of Gaussian smearing. A model of springs sketched routes for this step, with its possible partners and the sides from which they meet. A learned potential followed those, and proposed 3 routes. The meta-GGA r²SCAN took a single point at each one's top, and relaxed the ends of each, with all atoms free in a fixed lattice. It ran a climbing-image nudged elastic band of five inner images on 2 of them, and the one with about the lowest top is given, with a preference for the named bonds and for low ends. The screened hybrid HSE06 then relaxed that route's ends and band again. The values in the double range-separated hybrid HISS are single points on HSE06's structures. The values in r²SCAN+rVV10 and the GGA RPBE are single points on r²SCAN's structures. The periodic images of each stage's fitted dipole are removed by this study's own model of layered dielectrics. Every functional's start, top and end were solved with a search for lower electronic states. This is one step at one site of one model, and another mechanism can be lower. The energies have no vibrations, tunnelling or temperature.", "known_errors": "Against 10 measured activation energies of H₂'s reaction with dangling bonds and of the H's loss, with zero-point terms, HSE06 was 0.35 eV off on average (16% of their size). That missed our marks, but beat predicting no change between like cases. The others' mean misses were: HISS 0.36 eV (17%), r²SCAN 0.39 eV (18%). At the Si and Ge of a channel, its barriers counted from H₂ in the gas were on average 0.33 eV too low (21%), and its energies to free an H atom 0.48 eV too high (18%). Some of the measured barriers count from H₂ dissolved in the oxide, which could move that first error by 0.1 eV (6%) either way. Those are all in Si, SiGe, SiC or SiO₂, and no other material's, passivant's or step's energy was checked. In 162 cases drawn at random, a wider search from another seed found a top over 0.1 eV lower in r²SCAN for 11, by up to 1.05 eV (65% of its barrier). In 124 cases, VASP's r²SCAN barrier on the same structures differed by 0.01 eV on average (0.9%).", "notes": ["In HSE06 and r²SCAN the program warned that an end may lie above its minimum, which would make the barrier from it too low.", "In HSE06 the path passes a well of at least 0.38 eV, so it is more than one step, and only one of its tops was climbed.", "In HSE06 the path dips at least 0.38 eV under its end on that side of the top, so the barrier from that dip is higher.", "In r²SCAN the path passes a well of at least 0.52 eV, so it is more than one step, and only one of its tops was climbed.", "In r²SCAN the path dips at least 0.39 eV under its end on that side of the top, so the barrier from that dip is higher."], "conventions": "The reaction energy is the end's less the start's. Each is this route's own local minimum, with the reactants or the products side by side, and their lowest form can lie well under it. Atoms keep their numbers in the clean stack, but for added ones and the site's own H, which follow those, and z runs across the layers. Each near atom is given in one periodic image, so a bond may cross the cell's edge. An IAO charge is an atom's charge in our DFT code's intrinsic atomic orbitals.", "bonds_in_HSE06": {"broken": ["Si6–H238", "Hf169–H238", "Hf174–O239", "O239–H241"], "formed": ["Si6–O239", "Hf169–O239", "H238–H241"]}, "barrier_eV": {"HSE06": 0.74, "HISS": 0.85, "r²SCAN": 0.75, "r²SCAN+rVV10": 0.74, "RPBE": 0.57}, "reverse_barrier_eV": {"HSE06": 1.48, "HISS": 1.62, "r²SCAN": 1.52, "r²SCAN+rVV10": 1.51, "RPBE": 1.36}, "reaction_energy_eV": {"HSE06": -0.74, "HISS": -0.77, "r²SCAN": -0.78, "r²SCAN+rVV10": -0.77, "RPBE": -0.79}, "eV over the neutral passivated site alone and H₂O in the gas": {"start": {"HSE06": -0.46, "HISS": -0.57, "r²SCAN": -0.72, "r²SCAN+rVV10": -0.98, "RPBE": 0.08}, "top": {"HSE06": 0.28, "HISS": 0.28, "r²SCAN": 0.02, "r²SCAN+rVV10": -0.24, "RPBE": 0.65}, "end": {"HSE06": -1.2, "HISS": -1.34, "r²SCAN": -1.5, "r²SCAN+rVV10": -1.74, "RPBE": -0.71}}, "agreement_of_the_functionals": {"spread_of_the_barrier": "0.28 eV, or 38% of HSE06's barrier", "all_give_the_reaction_energy_one_sign": true}, "paths": {"HSE06": {"distance_along_it_angstrom": [0.0, 2.12, 4.14, 6.46, 8.8, 10.79, 12.7], "uncorrected_energy_eV": [0.0, 0.74, 0.29, 0.19, -1.05, -1.13, -0.74], "lengths_angstrom": {"Si6–H238": [1.53, 1.62, 2.5, 2.86, 3.15, 2.61, 3.05], "Si6–O239": [3.3, 2.16, 1.73, 1.66, 1.65, 1.65, 1.72], "Hf169–H238": [2.42, 2.08, 1.86, 2.13, 3.4, 4.23, 4.48], "Hf169–O239": [3.98, 3.48, 2.7, 2.39, 2.04, 2.04, 2.26], "Hf174–O239": [2.34, 3.3, 4.08, 4.27, 4.56, 4.55, 4.25], "H238–H241": [3.09, 2.71, 2.74, 0.79, 0.75, 0.75, 0.75], "O239–H241": [0.97, 0.97, 0.96, 1.56, 2.5, 2.61, 2.73]}}, "r²SCAN": {"distance_along_it_angstrom": [0.0, 2.08, 3.99, 6.23, 8.44, 11.3, 12.62], "uncorrected_energy_eV": [0.0, 0.75, 0.19, 0.71, -0.96, -1.17, -0.78], "lengths_angstrom": {"Si6–H238": [1.54, 1.62, 2.33, 2.85, 3.15, 2.7, 3.09], "Si6–O239": [3.27, 2.16, 1.74, 1.71, 1.66, 1.65, 1.72], "Hf169–H238": [2.38, 2.06, 1.87, 1.95, 3.31, 4.17, 4.5], "Hf169–O239": [3.98, 3.5, 2.59, 2.6, 2.05, 2.03, 2.25], "Hf174–O239": [2.34, 3.25, 4.11, 4.19, 4.54, 4.53, 4.22], "H238–H241": [3.1, 2.69, 2.96, 1.28, 0.74, 0.75, 0.74], "O239–H241": [0.97, 0.97, 0.97, 1.03, 2.3, 2.73, 2.69]}}}, "hydrogen's_vibrations_in_r²SCAN": {"moving_atoms_with_all_others_held": ["H238", "H241"], "harmonic_modes_per_cm": {"start": [581, 606, 726, 1120, 1890, 3601], "top": [559, 678, 881, 1029, 1677, 3538], "end": [164, 246, 305, 377, 416, 4366]}, "note": "The top's unstable mode needs atoms that are held here, so it isn't among these, and the top's zero-point term keeps a mode too many.", "zero_point_energy_to_add_eV": {"barrier": {"H": -0.01, "D": -0.007}, "reverse_barrier": {"H": 0.154, "D": 0.109}, "reaction_energy": {"H": -0.164, "D": -0.116}}}, "rates": {"about": "Estimates as (kT/h) exp(−barrier/kT), with any zero-point term above, and with no entropy or tunnelling. They are for atoms that already lie as at that end, so the supply of a reactant isn't in them. A barrier under 0.15 eV has none, nor has a path with no top between its ends, or an end that is held or that lies over a dip. The isotope ratio is from the harmonic partition functions of the modes above. An error of 0.1 eV is a factor of 18 at 125 °C, and of 6 at 400 °C.", "forward at 125 °C": {"log10_per_second": {"HSE06": 3.7, "HISS": 2.3, "r²SCAN": 3.6, "r²SCAN+rVV10": 3.7, "RPBE": 5.8}, "spread_in_decades": 3.5, "rate_over_that_with_D_for_every_moving_H": 1.1}, "forward at 400 °C": {"log10_per_second": {"HSE06": 7.7, "HISS": 6.9, "r²SCAN": 7.6, "r²SCAN+rVV10": 7.7, "RPBE": 9.0}, "spread_in_decades": 2.1, "rate_over_that_with_D_for_every_moving_H": 1.1}}, "electrons_in_HSE06": {"gap of Si, eV": 1.13, "start": {"iao_charges": {"H238": -0.17, "O239": -0.7, "H240": 0.39, "H241": 0.41, "Si6": 0.1}}, "top": {"iao_charges": {"H238": -0.26, "O239": -0.71, "H240": 0.37, "H241": 0.42, "Si6": 0.29}}, "end": {"iao_charges": {"H238": -0.04, "O239": -0.78, "H240": 0.38, "H241": 0.05, "Si6": 0.45}}}, "ends_in_HSE06": {"start": [{"atom": "H238", "bonds_angstrom": {"Si6": 1.534, "Hf169": 2.424}, "bond_angles_degrees": [141.1]}, {"atom": "O239", "bonds_angstrom": {"H241": 0.966, "H240": 0.972, "Hf174": 2.337}, "bond_angles_degrees": [105.9, 108.4, 112.8]}, {"atom": "H240", "bonds_angstrom": {"O239": 0.972}}, {"atom": "H241", "bonds_angstrom": {"O239": 0.966}}, {"atom": "Si6", "bonds_angstrom": {"H238": 1.534, "Si13": 2.322, "Si14": 2.361, "Si7": 2.397}, "bond_angles_degrees": [100.0, 105.3, 105.6, 111.6, 112.2, 121.5]}], "end": [{"atom": "H238", "bonds_angstrom": {"H241": 0.745}}, {"atom": "O239", "bonds_angstrom": {"H240": 1.01, "Si6": 1.723, "Hf169": 2.256}, "bond_angles_degrees": [104.0, 117.3, 134.3]}, {"atom": "H240", "bonds_angstrom": {"O239": 1.01}}, {"atom": "H241", "bonds_angstrom": {"H238": 0.745}}, {"atom": "Si6", "bonds_angstrom": {"O239": 1.723, "Si13": 2.334, "Si14": 2.365, "Si7": 2.4}, "bond_angles_degrees": [100.1, 105.9, 107.5, 109.8, 110.6, 122.2]}]}, "near_atoms_in_HSE06_angstrom": {"start": {"H241": [1.11, 0.32, -0.27], "O239": [0.47, 1.04, -0.28], "H240": [-0.28, 0.73, -0.8], "O119": [1.44, -2.08, 0.12], "H238": [-1.83, 0.76, 0.57], "Si6": [-1.85, 1.14, 2.06], "O167": [1.07, -1.07, -2.54], "O225": [-1.55, 0.17, -2.21], "O152": [-1.85, -2.03, -1.22], "O137": [-0.98, 2.81, -1.68], "O155": [2.75, 1.37, -1.37], "Hf169": [-3.14, -0.41, -1.1], "Si1": [1.84, -2.43, 1.64], "Hf223": [-0.75, -1.7, -3.05], "O187": [1.01, 1.8, -3.04], "Si14": [0.06, 2.0, 3.14], "Hf174": [1.31, 2.97, -1.3], "O121": [1.04, 3.75, 0.51], "O118": [2.82, 2.09, 1.52], "Hf217": [-0.98, 1.74, -3.51], "Hf212": [2.63, 0.26, -3.08], "Si3": [1.65, 3.18, 1.89], "Si13": [-2.72, -0.71, 3.15], "Si9": [2.9, -0.72, 2.94], "O158": [-4.03, 1.37, -1.58], "Hf147": [-2.95, 3.32, -1.5], "O125": [-3.46, 3.34, 0.42], "Si7": [-3.43, 2.95, 1.99]}, "top, those over 0.1 Å from the start": {"H241": [0.0, 0.0, 0.0], "O239": [-0.26, 0.88, 0.31], "H240": [-0.61, 1.43, -0.46], "H238": [-2.56, 0.68, 0.54], "Si6": [-1.74, 1.07, 1.88], "O225": [-1.69, 0.11, -2.36], "O137": [-1.0, 2.61, -1.53], "O155": [2.71, 1.45, -1.31], "O187": [1.03, 1.9, -2.98], "Hf174": [1.49, 3.14, -1.33], "Si13": [-2.66, -0.75, 3.05], "O158": [-4.07, 1.38, -1.7]}, "end, those over 0.1 Å from the start": {"H241": [0.81, 0.0, 0.26], "O239": [-1.8, 0.8, 0.31], "H240": [-1.35, 1.47, -0.29], "O119": [1.4, -2.24, 0.12], "H238": [0.86, 0.6, 0.71], "O225": [-1.75, 0.09, -2.45], "O137": [-1.05, 2.6, -1.52], "O155": [2.66, 1.43, -1.32], "Hf174": [1.37, 3.08, -1.35], "O121": [0.96, 3.58, 0.52], "O158": [-4.1, 1.38, -1.66]}}, "other_routes_in_r²SCAN": ["Its top lies 0.58 eV over the given one's."], "run_times": ["r²SCAN relaxation in our DFT code (237 atoms): 120 s on 16 vCPUs (AMD EPYC).", "r²SCAN single point with a search for lower states in our DFT code, 4 runs (237 to 240 atoms): 243 to 557 s each on 16 vCPUs (AMD EPYC, AMD EPYC 9755, Intel Xeon).", "sketches of the reaction's routes from a model of springs: 5 s on 2 vCPUs (AMD EPYC).", "searches for saddles and their ends with a learned potential, and not DFT (240 atoms): 146 s on one shared H100.", "r²SCAN single point in our DFT code, 3 runs (240 atoms): 61 to 124 s each on 16 vCPUs (AMD EPYC, AMD EPYC 9755, Intel Xeon).", "r²SCAN relaxation of a reaction's end in our DFT code, 8 runs (240 atoms): 133 to 933 s each on 16 vCPUs (AMD EPYC, Intel Xeon).", "r²SCAN elastic band in our DFT code, 2 runs (240 atoms): 2,405 to 5,146 s each on 16 vCPUs (AMD EPYC 9R45, Intel Xeon).", "HSE06 relaxation in our DFT code (237 atoms): 712 s on 16 vCPUs (AMD EPYC).", "HSE06 single point with a search for lower states in our DFT code (237 atoms): 1,194 s on 32 vCPUs (AMD EPYC).", "HSE06 relaxation of a reaction's end in our DFT code, 2 runs (240 atoms): 1,171 to 2,783 s each on 16 vCPUs (AMD EPYC 9755, Intel Xeon).", "HSE06 elastic band in our DFT code (240 atoms): 7,174 s on 32 vCPUs (Intel Xeon).", "HSE06 single point with a search for lower states in our DFT code, 3 runs (240 atoms): 62 to 63 s each on one H100.", "HISS single point with a search for lower states in our DFT code, 3 runs (240 atoms): 79 to 81 s each on one H100.", "HISS single point with a search for lower states in our DFT code (237 atoms): 1,365 s on 32 vCPUs (AMD EPYC).", "RPBE single point with a search for lower states in our DFT code, 4 runs (237 to 240 atoms): 187 to 389 s each on 16 vCPUs (AMD EPYC, Intel Xeon).", "r²SCAN+rVV10 single point with a search for lower states in our DFT code, 4 runs (237 to 240 atoms): 197 to 256 s each on 16 vCPUs (AMD EPYC, Intel Xeon 6975P-C).", "r²SCAN displacements of hydrogen in our DFT code, 3 runs (240 atoms): 420 to 902 s each on 16 vCPUs (AMD EPYC, Intel Xeon)."]}